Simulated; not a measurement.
{"formula": "Pd7SnSi2", "space_group": "I4/mmm", "property": "plasma frequency and Fermi velocity", "method": {"name": "r²SCAN", "program": "The DFT code and BoltzTraP2 26.3.1", "known_error": "In our tests on 28 metals, its plasma frequencies missed the measured ones by 13% in the median and were mostly too high, most of all in the magnets Fe and FeSn, at 1.7 and 2.6 times the measured."}, "notes": ["BoltzTraP2 interpolated the bands from 335 irreducible k-points. The sums over the Fermi surface are at 300 K, without spin–orbit coupling. The plasma frequency is Drude's, unscreened. All electrons are taken to have one mean free path λ, which isn't calculated. Correlations that make electrons heavier are left out."], "values": {"plasma_frequency_eV": 5.38, "rms_fermi_velocity_1e5_m_per_s": 7.7, "resistivity_times_mean_free_path_1e-16_ohm_m2": 13.7, "lowest_plasma_frequency_eV": 5.26, "highest_plasma_frequency_eV": 5.62, "resistivity_times_mean_free_path_along_best_axis_1e-16_ohm_m2": 12.0, "resistivity_times_mean_free_path_along_worst_axis_1e-16_ohm_m2": 14.7}, "structure": {"cell": {"a": 3.975, "c": 19.686}, "sites": [["Pd", "2a", 0, 0, 0], ["Pd", "4d", 0, 0.5, 0.25], ["Pd", "8g", 0, 0.5, 0.105], ["Sn", "2b", 0, 0, 0.5], ["Si", "4e", 0, 0, 0.1747]], "relaxed_in": "r²SCAN", "starting_structure": "a calculated one from the Alexandria database"}, "ground_state": {"method": "r²SCAN", "program": "dft", "energy_above_hull_meV_per_atom": 17, "magnetic_order": "none"}, "notes_on_the_results": {"notes": ["The plasma frequency is 5.26 eV in the ab plane and 5.62 along c, with a root mean square of 5.38. On their own k-mesh, these sums have 0.29 states per eV and atom at the Fermi level.", "The resistivity times λ is 14.7 × 10⁻¹⁶ Ω m² in the ab plane and 12.0 along c, with a harmonic mean of 13.7."]}, "run_times": {"this_property": ["r²SCAN single point with band energies (10 atoms, 288 k-points, bands at 65 k-points): 17 s on 4 vCPUs (AMD EPYC).", "r²SCAN single point with band energies, 4 runs (10 atoms, 288 k-points): from 12 s (bands at 157 k-points) to 19 s (bands at 320 k-points) on 16 vCPUs (AMD EPYC), summing to 62 s.", "BoltzTraP2, band interpolation and Boltzmann transport, 3 runs (10 atoms, 8 bands): from 6 s (65 irreducible k-points) to 10 s (335 irreducible k-points) on 4 vCPUs (AMD EPYC), summing to 23 s.", "Together these used 19 vCPU-minutes."]}}